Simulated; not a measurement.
{"formula": "BaSnGeO5", "space_group": "C2/c", "property": "effective masses", "method": {"name": "r²SCAN without spin–orbit coupling or phonons, as the bare bands' conductivity masses, averaged over each edge's carriers at 300 K", "program": "The DFT code and BoltzTraP2 26.3.1", "known_error": "We have no test on bands as narrow as its holes', whose masses depend strongly on the functional, and whose real carriers often hop as small polarons, while in our tests the electrons' masses of 12 semiconductors were 8% off HSE06's."}, "notes": ["A carrier's mass is the harmonic mean over directions.", "The distance to the next band is the least at one k-point, among the states within 0.1 eV of the edge.", "Coordinates of k are in the reciprocal axes of the conventional cell.", "The remaining notes are on the crystal's structure and ground state.", "The gap in r²SCAN is typically 20 to 30% too narrow, by our tests."], "structure": {"cell": {"a": 7.101, "b": 9.57, "c": 7.412, "beta": 113.46}, "sites": [["Ba", "4e", 0, 0.3382, 0.25], ["Sn", "4a", 0, 0, 0], ["Ge", "4e", 0, 0.6918, 0.25], ["O", "4e", 0, 0.0688, 0.25], ["O", "8f", 0.096, 0.2026, 0.6099], ["O", "8f", 0.1896, 0.4205, 0.9142]], "relaxed_in": "r²SCAN", "starting_structure": "a calculated one from the Alexandria database"}, "values": {"electron_mass_mₑ": 0.36, "electron_masses_by_direction_mₑ": {"at 2° from a": 0.39, "across that direction": 0.35}, "electron_density_of_states_mass_mₑ": 0.35, "effective_density_of_conduction_states_at_300_K_per_cm3": 5.3e+18, "conduction_bottom_at": "Γ", "distance_to_the_next_conduction_band_eV": 2.46, "hole_mass_mₑ": 3.2, "hole_masses_by_direction_mₑ": {"at 11° from [10−1]": 1.5, "at 8° from [101]": 4.4, "along b": 21}, "hole_density_of_states_mass_mₑ": 6.9, "effective_density_of_valence_states_at_300_K_per_cm3": 4.5e+20, "valence_top_at": "near k = (0.41, 0.07, −0.03)", "distance_to_the_next_valence_band_eV": 0.18}, "ground_state": {"method": "r²SCAN", "program": "dft", "energy_above_hull_meV_per_atom": 19, "magnetic_order": "none"}, "run_times": {"this_property": ["r²SCAN single point with band energies, 5 runs (16 atoms, 45 k-points): from 11 s (bands at 77 k-points) to 22 s (bands at 320 k-points) on 16 vCPUs (AMD EPYC), summing to 82 s.", "r²SCAN single point with band energies (16 atoms, 45 k-points, bands at 1 k-point): 10 s on 4 vCPUs (AMD EPYC).", "BoltzTraP2, band interpolation and Boltzmann transport (16 atoms, 6 bands, 597 irreducible k-points): 9 s on 4 vCPUs (AMD EPYC).", "Together these used 23 vCPU-minutes."]}}